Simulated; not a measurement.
{"formula": "KNpSn2Cl8", "space_group": "P-1", "property": "band gap", "method": {"name": "HSE06, without phonons or spin–orbit coupling", "program": "dft", "known_error": "We have no test on such magnets, and in our tests on four magnetic dioxides of actinides HSE06 missed the measured gap by 0.3 eV on average."}, "notes": ["The least direct gap is taken within one spin.", "Spin–orbit coupling, which is left out, splits a partly filled f shell, and may change this gap markedly.", "Coordinates of k are in the reciprocal axes of the conventional cell.", "The remaining notes are on the crystal's structure and ground state.", "A partly filled 5f shell has several states in r²SCAN, and a calculation can end in one that is up to 0.1 eV per atom above the lowest, with another gap and another ranking of the magnetic orders.", "The ground state's moments on neptunium are the spins alone, without the orbital moments that spin–orbit coupling brings. The real moments on neptunium, and their order, may be quite different, or they may vanish.", "r²SCAN puts the filled 5f levels of neptunium too high and the empty ones too low, so the real gap may be much wider than r²SCAN's, as it was by 1.5 to 2 eV in our tests of three dioxides.", "r²SCAN+rVV10 can choose the wrong magnetic order, or give one to a crystal that really has none."], "caution": "The crystal's structure or ground state is in some doubt; see the notes after the results.", "structure": {"cell": {"a": 5.991, "b": 6.734, "c": 9.124, "alpha": 86.24, "beta": 86.74, "gamma": 89.69}, "sites": [["K", "1a", 0, 0, 0], ["Np", "1b", 0, 0, 0.5], ["Sn", "2i", 0.5287, 0.4998, 0.2428], ["Cl", "2i", 0.2211, 0.8179, 0.2742], ["Cl", "2i", 0.2545, 0.3438, 0.4634], ["Cl", "2i", 0.2762, 0.8818, 0.7207], ["Cl", "2i", 0.26, 0.3692, 0.0676]], "relaxed_in": "r²SCAN+rVV10", "starting_structure": "a calculated one from the Alexandria database"}, "values": {"band_gap_eV": 3.3, "gap_type": "indirect, but nearly direct", "valence_top_at": "zone-boundary point k = (0, 0.5, 0.5)", "conduction_bottom_at": "zone-boundary point k = (0, 0.5, 0)", "least_direct_gap_eV": 3.32, "least_direct_gap_at": "zone-boundary point k = (0, 0.5, 0)", "band_gap_with_spin_orbit_eV": null}, "ground_state": {"method": "r²SCAN+rVV10", "program": "dft", "energy_above_hull_meV_per_atom": 78, "band_gap_eV": 1.89, "band_gap_with_spin_orbit_eV": 1.75, "magnetic_order": "ferromagnetic", "kind_of_order_is_decided_in_this_method": false}, "notes_on_the_results": {"notes": ["Both edges belong to the majority spin.", "HSE06 with spin–orbit coupling isn't set up here for magnets. The change that the coupling makes in r²SCAN+rVV10 would leave a gap of 3.16 eV, but what it does to this partly filled shell there needn't hold in HSE06.", "The remaining notes are on the crystal's structure and ground state.", "The magnetic order is undecided, since the lowest states are too close to rank with confidence.", "The magnetic order is in doubt, since the runs that ranked the orders may have filled the orbitals differently."]}, "run_times": {"this_property": ["HSE06 single point with band energies, 2 runs (12 atoms, 24 k-points, bands at 8 k-points, spin-polarised): 4.0 to 9.9 min each on 16 vCPUs.", "PBEsol+U single point, 2 runs (12 atoms, 8 k-points, spin-polarised): 16 s to 3.3 min each on 4 vCPUs (Intel Xeon).", "PBEsol+U search for the lowest filling of the orbitals (12 atoms, 8 k-points, spin-polarised, light settings): 2.8 min on 4 vCPUs (Intel Xeon).", "Together these used 4.1 vCPU-hours."]}}